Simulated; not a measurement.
{"material": "amorphous SiO₂/largely crystalline HfO₂ with an oxide layer of 50% Ra and 50% Yb", "family": "dipole layers between amorphous silica and largely crystalline hafnia", "design": {"dopant": "Yb", "codopant": "Ra", "share": 50}, "added_cations_1e14_per_cm2": {"Ra": 3.63, "Yb": 3.63}, "method": "Learned potentials made this structure. NEP89 quenched the two films, and PET-MAD relaxed them, and then, with every mass set to 25 u, melted the middle of the stack at 5000 K, held it at 3200 K for 4.5 ps, cooled it to 1400 K in 9 ps and then to 100 K, and relaxed it. r²SCAN in VASP at 420 eV (PAW, Γ point, dipole correction) then relaxed it for up to 12 steps, towards 0.12 eV/Å. Atoms tagged 0 stayed where the potentials put them, and those tagged 2 moved as one body. A threshold shift is the vacuum step of a blank, which is the same stack with a layer of HfO₂, less this stack's. The learned potential is poor for open 4f shells, so it melted Lu in place of Yb, and only the DFT relaxation tells the two apart. There Yb is trivalent, with its 4f electrons held in the core, so their levels are left out of the gap. Our DFT code has no PAW file of Eu, Gd or Yb with 4f in the core, so VASP calculated these cells. The undoped ones are our DFT code's.", "check_against_measurements": "This method missed its check: for six elements, differences between mean shifts were 0.32 V off, where 0.25 was allowed and predicting no change gives 0.44. That supports a large change's direction, and not its size. The other quantities are unchecked. No measured shift was compared for Ra. No measured shift was compared for Yb.", "limits": "There is no silicon channel, gate metal or fixed charge, and the layer was put at the interface by hand. The potentials have no explicit long-range electrostatics. PET-MAD's energies favour large dipoles more than r²SCAN's do, so it probably exaggerates differences between layers. The slab's free faces can set its gap. The melt's height is fixed by an assumed volume for each oxide, which the added thickness mostly repeats.", "note": "This is one small glass. Its step scatters from glass to glass by 0.6 to 1.2 V, depending on the layer, so only the mean of many is a prediction. A state's shares are of its weight inside VASP's PAW spheres, and another division would give other shares.", "zero_of_the_shifts": "The blank only adds HfO₂ to HfO₂, which should shift nothing, yet its vacuum step lies 0.26 ± 0.05 V from that of the stack with no layer, for an unknown cause. So the zero of these shifts is unsure by about that much, and those from the blank were mostly more negative than the measured ones.", "threshold_shift_of_all_cells_V": {"mean": -0.791, "standard_error": 0.085, "cells": 128, "mean_from_the_stack_with_no_layer": -0.526}, "r2SCAN": {"vacuum_step_hafnia_less_silica_eV": -0.896, "slab_gap_eV": 4.143, "highest_filled_state_shares": {"O": 0.91, "Si": 0.0, "Hf": 0.09, "Yb": 0.0, "Ra": 0.0}, "lowest_empty_state_shares": {"O": 0.35, "Si": 0.08, "Hf": 0.11, "Yb": 0.28, "Ra": 0.18}, "threshold_shift_V": -0.487, "largest_force_left_eV_per_angstrom": 0.342, "dopants": {"Ra": {"effective_coordination_number": 5.81, "oxygen_bond_angstrom": 2.807, "share_of_its_oxygens_on_Si": 0.39, "share_of_its_oxygens_on_Hf": 0.65}, "Yb": {"effective_coordination_number": 4.69, "oxygen_bond_angstrom": 2.161, "share_of_its_oxygens_on_Si": 0.62, "share_of_its_oxygens_on_Hf": 0.38}}, "Si_O_Si_bridges": 42, "oxygens_on_one_Si": 12, "O_O_bonds": 0}, "structure_from_the_learned_potentials": {"cell_angstrom": [10.5, 10.5, 30.0], "elements": "O O O O O O O O Si O Si O O O Si O Si O O Si O Si O O Si Si Si O O O Si O O O Si O Si O O O Si O O O O O O O O Si Si Si Si O Si O O O O Si O O Si O Si O Si O O O Si Si Hf O O Hf Hf O O O O Hf O O O O O Hf O Hf O O O O Hf O O Hf O Hf O Hf O O O O O O Hf O O O O Hf Hf Hf O Hf O O Hf O O O Hf O Hf O O O Hf Hf O O Hf O Hf O O O Hf O Hf O Yb O O O O O O Yb Yb O O Ra O Ra Yb O Ra Ra", "tags": "001010101101101100101000000111100101010101101000101000101111001110101011212122221212212111121121211212122211222212112122112122122122112111121211111111111111111111", "positions_angstrom": [[5.346, 7.885, 5.724], [6.791, 5.822, 6.125], [6.726, 8.56, 9.626], [0.037, 2.566, 6.94], [7.237, 6.509, 14.686], [3.437, 4.273, 8.359], [8.802, 5.807, 12.692], [1.665, 0.792, 5.972], [4.242, 6.964, 11.571], [6.814, 4.268, 13.063], [1.586, 2.216, 6.734], [7.385, 4.255, 10.367], [8.196, 10.373, 10.723], [2.336, 8.826, 7.471], [7.107, 10.175, 9.507], [2.185, 3.235, 10.544], [7.77, 0.373, 6.573], [4.191, 5.452, 6.101], [2.974, 3.617, 14.158], [1.474, 7.513, 7.947], [5.824, 0.425, 10.112], [8.383, 5.905, 6.394], [7.542, 0.557, 8.169], [5.347, 9.317, 7.921], [9.937, 8.491, 6.184], [5.214, 8.133, 9.035], [2.143, 9.734, 6.11], [0.628, 4.712, 12.402], [5.292, 7.757, 12.535], [4.201, 7.927, 10.24], [7.697, 0.366, 12.188], [5.153, 6.782, 8.12], [8.458, 3.424, 8.26], [1.649, 9.401, 11.364], [2.932, 2.97, 9.174], [3.522, 0.818, 11.298], [5.375, 6.476, 6.523], [3.585, 9.564, 13.141], [8.534, 5.994, 8.02], [2.632, 7.012, 11.998], [9.028, 3.075, 6.762], [5.703, 8.999, 14.676], [9.708, 5.205, 10.175], [8.937, 9.77, 6.274], [0.09, 7.246, 11.62], [9.098, 7.178, 5.648], [3.725, 9.862, 5.669], [1.899, 6.135, 7.167], [7.81, 2.055, 12.118], [8.52, 4.809, 9.13], [5.153, 9.25, 13.171], [2.922, 4.879, 6.928], [5.168, 9.394, 6.292], [10.449, 7.977, 7.639], [8.443, 9.378, 17.387], [0.84, 8.941, 5.405], [4.525, 5.419, 11.615], [8.568, 10.299, 13.408], [6.15, 10.381, 12.573], [2.55, 10.444, 12.231], [6.382, 10.398, 5.859], [2.355, 1.893, 8.121], [1.497, 7.815, 11.088], [4.41, 2.331, 9.35], [6.86, 3.408, 11.665], [8.192, 1.866, 6.065], [4.806, 1.518, 10.629], [2.261, 3.598, 6.137], [1.644, 7.363, 9.547], [8.988, 4.465, 5.91], [10.08, 5.696, 11.694], [7.856, 5.245, 13.883], [4.113, 2.508, 24.169], [7.834, 10.242, 16.173], [2.824, 4.261, 24.539], [5.917, 7.748, 19.084], [1.447, 4.26, 23.07], [0.325, 9.51, 22.773], [8.105, 6.003, 22.579], [8.1, 9.505, 22.578], [4.633, 6.216, 19.256], [4.11, 9.508, 24.17], [4.198, 4.234, 20.711], [5.578, 6.009, 22.772], [5.264, 7.758, 24.591], [9.501, 4.289, 20.545], [2.851, 9.508, 22.587], [5.717, 4.25, 19.257], [4.539, 2.561, 18.939], [0.434, 4.198, 19.091], [7.02, 2.452, 19.011], [8.069, 7.757, 24.531], [9.724, 2.545, 18.635], [7.265, 6.066, 18.907], [1.447, 7.761, 23.071], [9.808, 5.407, 17.95], [2.819, 0.758, 24.541], [2.858, 9.746, 20.45], [1.975, 5.544, 18.731], [4.115, 6.008, 24.167], [9.553, 0.637, 20.369], [6.698, 4.26, 23.064], [4.172, 0.855, 20.798], [0.01, 7.761, 24.595], [5.266, 4.259, 24.592], [2.821, 7.761, 24.543], [6.951, 4.329, 20.891], [1.637, 4.253, 20.929], [9.358, 9.508, 24.162], [2.855, 6.012, 22.586], [0.328, 2.51, 22.773], [5.574, 9.51, 22.774], [6.088, 4.534, 17.149], [9.36, 2.509, 24.163], [5.624, 0.873, 19.438], [0.61, 1.072, 18.16], [5.261, 0.76, 24.594], [3.019, 2.531, 20.457], [8.068, 0.761, 24.527], [0.008, 0.759, 24.591], [4.608, 9.441, 16.41], [6.976, 7.76, 20.924], [8.071, 4.262, 24.54], [9.563, 7.708, 20.312], [6.691, 0.76, 23.062], [8.102, 2.517, 22.579], [8.577, 9.45, 20.584], [0.33, 6.011, 22.778], [0.012, 4.258, 24.593], [9.85, 9.956, 17.875], [1.445, 0.76, 23.069], [9.36, 6.007, 24.165], [1.697, 0.847, 21.004], [0.917, 1.528, 16.261], [6.694, 7.76, 23.061], [4.665, 9.208, 19.576], [2.966, 5.859, 20.434], [7.048, 0.641, 20.908], [2.008, 10.145, 18.66], [2.853, 2.506, 22.588], [8.436, 6.036, 20.531], [5.575, 2.51, 22.774], [8.498, 2.38, 20.367], [1.789, 2.632, 18.824], [2.748, 4.359, 12.198], [5.842, 7.871, 17.086], [2.17, 7.786, 20.732], [8.547, 4.348, 15.048], [5.519, 0.257, 17.599], [8.706, 7.92, 16.623], [1.696, 0.876, 13.213], [8.016, 5.724, 16.89], [7.834, 8.682, 14.737], [3.126, 8.191, 16.337], [5.419, 2.652, 11.64], [0.988, 7.76, 17.836], [4.225, 0.682, 15.407], [6.471, 2.089, 15.957], [2.57, 1.735, 14.983], [7.554, 9.256, 18.769], [4.363, 5.936, 15.617], [10.09, 2.469, 13.716]]}, "structure_after_r2SCAN": {"cell_angstrom": [10.5, 10.5, 30.0], "elements": "O O O O O O O O Si O Si O O O Si O Si O O Si O Si O O Si Si Si O O O Si O O O Si O Si O O O Si O O O O O O O O Si Si Si Si O Si O O O O Si O O Si O Si O Si O O O Si Si Hf O O Hf Hf O O O O Hf O O O O O Hf O Hf O O O O Hf O O Hf O Hf O Hf O O O O O O Hf O O O O Hf Hf Hf O Hf O O Hf O O O Hf O Hf O O O Hf Hf O O Hf O Hf O O O Hf O Hf O Yb O O O O O O Yb Yb O O Ra O Ra Yb O Ra Ra", "tags": "001010101101101100101000000111100101010101101000101000101111001110101011212122221212212111121121211212122211222212112122112122122122112111121211111111111111111111", "positions_angstrom": [[5.346, 7.885, 5.724], [6.791, 5.822, 6.125], [6.739, 8.56, 9.608], [0.037, 2.566, 6.94], [7.57, 6.704, 14.62], [3.437, 4.273, 8.359], [8.83, 5.809, 12.506], [1.665, 0.792, 5.972], [4.314, 6.994, 11.547], [6.908, 4.314, 13.111], [1.586, 2.216, 6.734], [7.423, 4.324, 10.369], [8.282, 10.404, 10.638], [2.336, 8.826, 7.471], [7.127, 10.176, 9.504], [2.225, 3.273, 10.549], [7.77, 0.373, 6.573], [4.191, 5.452, 6.101], [3.141, 3.762, 14.119], [1.474, 7.513, 7.947], [5.854, 0.438, 10.103], [8.383, 5.905, 6.394], [7.542, 0.557, 8.169], [5.347, 9.317, 7.921], [9.937, 8.491, 6.184], [5.214, 8.133, 9.035], [2.143, 9.734, 6.11], [0.696, 4.736, 12.365], [5.368, 7.784, 12.5], [4.207, 7.996, 10.24], [7.854, 0.444, 12.109], [5.153, 6.782, 8.12], [8.458, 3.424, 8.26], [1.753, 9.423, 11.4], [2.932, 2.97, 9.174], [3.578, 0.874, 11.27], [5.375, 6.476, 6.523], [3.752, 9.658, 13.129], [8.534, 5.994, 8.02], [2.706, 7.026, 11.997], [9.028, 3.075, 6.762], [5.9, 9.066, 14.615], [9.792, 5.191, 10.089], [8.937, 9.77, 6.274], [0.162, 7.259, 11.587], [9.098, 7.178, 5.648], [3.725, 9.862, 5.669], [1.899, 6.135, 7.167], [7.918, 2.123, 12.062], [8.52, 4.809, 9.13], [5.31, 9.287, 13.132], [2.922, 4.879, 6.928], [5.168, 9.394, 6.292], [10.449, 7.977, 7.639], [8.873, 9.782, 17.197], [0.84, 8.941, 5.405], [4.594, 5.455, 11.459], [8.804, 10.397, 13.278], [6.345, 10.37, 12.506], [2.659, 10.49, 12.244], [6.382, 10.398, 5.859], [2.355, 1.893, 8.121], [1.572, 7.844, 11.093], [4.428, 2.34, 9.309], [6.937, 3.468, 11.685], [8.192, 1.866, 6.065], [4.864, 1.569, 10.603], [2.261, 3.598, 6.137], [1.691, 7.393, 9.539], [8.988, 4.465, 5.91], [10.165, 5.694, 11.61], [8.009, 5.356, 13.816], [4.79, 2.93, 24.011], [8.133, 10.576, 16.003], [3.501, 4.683, 24.381], [6.508, 8.138, 18.988], [2.124, 4.682, 22.911], [1.002, 9.932, 22.615], [8.782, 6.425, 22.421], [8.777, 9.927, 22.42], [5.226, 6.603, 19.152], [4.787, 9.93, 24.012], [4.78, 4.642, 20.578], [6.255, 6.431, 22.613], [5.941, 8.18, 24.432], [10.128, 4.744, 20.384], [3.528, 9.93, 22.429], [6.315, 4.649, 19.183], [5.128, 2.977, 18.808], [1.021, 4.6, 18.912], [7.59, 2.855, 18.919], [8.746, 8.179, 24.373], [10.287, 2.981, 18.549], [7.859, 6.477, 18.801], [2.124, 8.183, 22.913], [10.357, 5.728, 17.716], [3.496, 1.18, 24.383], [3.444, 10.115, 20.309], [2.582, 5.937, 18.542], [4.792, 6.43, 24.009], [10.172, 1.029, 20.123], [7.376, 4.682, 22.906], [4.75, 1.258, 20.628], [0.687, 8.183, 24.436], [5.943, 4.681, 24.434], [3.498, 8.183, 24.384], [7.609, 4.729, 20.772], [2.249, 4.677, 20.768], [10.035, 9.93, 24.004], [3.532, 6.434, 22.428], [1.005, 2.933, 22.615], [6.251, 9.933, 22.616], [6.598, 4.923, 17.154], [10.037, 2.932, 24.005], [6.215, 1.28, 19.327], [1.096, 1.402, 18.197], [5.938, 1.182, 24.436], [3.609, 2.938, 20.294], [8.745, 1.183, 24.369], [0.685, 1.181, 24.433], [5.046, 9.749, 16.369], [7.621, 8.182, 20.798], [8.748, 4.684, 24.382], [10.156, 8.138, 20.131], [7.368, 1.182, 22.904], [8.779, 2.939, 22.421], [9.16, 9.866, 20.41], [1.008, 6.433, 22.62], [0.69, 4.68, 24.435], [10.282, 10.395, 17.638], [2.122, 1.182, 22.911], [10.037, 6.429, 24.007], [2.309, 1.272, 20.858], [1.332, 1.793, 16.271], [7.371, 8.182, 22.903], [5.238, 9.533, 19.555], [3.546, 6.271, 20.271], [7.693, 1.051, 20.774], [2.489, 10.472, 18.586], [3.53, 2.928, 22.429], [9.052, 6.459, 20.391], [6.252, 2.933, 22.616], [9.099, 2.819, 20.222], [2.345, 3.01, 18.689], [2.824, 4.441, 12.191], [6.34, 8.24, 17.018], [2.741, 8.172, 20.644], [8.756, 4.511, 14.99], [5.911, 0.608, 17.558], [9.117, 8.283, 16.496], [1.84, 0.928, 13.248], [8.455, 6.055, 16.747], [8.028, 8.884, 14.669], [3.543, 8.57, 16.386], [5.504, 2.697, 11.603], [1.323, 8.152, 17.697], [4.644, 0.913, 15.273], [6.701, 2.524, 15.934], [2.891, 1.857, 14.902], [8.06, 9.682, 18.641], [4.499, 6.18, 16.089], [10.202, 2.401, 13.937]]}, "run_times": ["melt and quench of 2 cells with the learned potential PET-MAD, 64 runs (162 atoms): 2,057 to 6,083 s each on 4 vCPUs (AMD EPYC, Intel Xeon).", "r²SCAN relaxation in VASP, 128 runs (162 atoms): 1,213 to 7,098 s each on 16 vCPUs (AMD EPYC, Intel Xeon).", "HSE06 single point in VASP, 4 runs (162 atoms): 1,849 to 2,240 s each on 16 vCPUs (AMD EPYC, Intel Xeon)."]}